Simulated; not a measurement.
{"formula": "Hf2Co7", "space_group": "Fmmm", "property": "magnetocrystalline anisotropy and orbital moments", "method": {"name": "r²SCAN with spin–orbit coupling, in the projected form, by second variation, summed by tetrahedra, without the spins' canting", "program": "dft", "known_error": "On 20 ferromagnetic metals in our tests, given their measured structures and orders, it had the measured easy direction for 16 and the anisotropy constant within a factor of two for 10, but another order can reverse its sign. r²SCAN has no unique form for spins that can tilt. On 60 random magnets with small cells, in the DFT code but with smearing, older PAW data and coarser k-meshes, the spin–orbit part in its multicollinear form, which we trust less, differed from the projected form's by a median of 21%, and had the other sign for 6."}, "notes": ["The anisotropy field is 2K/M, the magnetic hardness is √(K/μ₀M²), and the bound on the energy product is for a coercivity as large as that field.", "With so heavy an element, second variation can be a third off a self-consistent result.", "The anisotropy is for 0 K, and includes the dipolar energy. We haven't tested the orbital moments against measurements.", "An element's sites are numbered as they come in the structure.", "The remaining notes are on the crystal's structure and ground state.", "r²SCAN puts the magnetic metals Cr, Fe and Co too low in energy beside many of their compounds, so one that has been made can seem unstable, most of all where that element is among its competing phases.", "r²SCAN can give a metal moments that are too large, or that the real one lacks, and can choose the wrong order."], "values": {"anisotropy_constant_MJ_per_m3": 2.12, "anisotropy_energy_meV_per_magnetic_atom": 0.22, "easy_axis": "[−0.07 0 1]", "hard_axis": "b", "direction_is_clear_of_the_k_point_error": true, "anisotropy_field_T": 5.4, "magnetic_hardness_parameter": 1.66, "bound_on_the_energy_product_kJ_per_m3": 192, "spin_magnetisation_T": 0.98, "orbital_moments_μB": {"spins along [−0.07 0 1]": {"Hf": -0.02, "Co1": 0.092, "Co2": 0.095, "Co3": 0.093}, "spins along [1 0 0.01]": {"Hf": -0.03, "Co1": 0.084, "Co2": 0.093, "Co3": 0.083}}}, "structure": {"cell": {"a": 4.545, "b": 8.482, "c": 12.003}, "sites": [["Hf", "8i", 0, 0, 0.3631], ["Co", "4a", 0, 0, 0], ["Co", "8e", 0.25, 0.25, 0], ["Co", "16m", 0, 0.1666, 0.1729]], "relaxed_in": "r²SCAN", "starting_structure": "a calculated one from the Materials Project"}, "ground_state": {"method": "r²SCAN", "program": "dft", "energy_above_hull_meV_per_atom": 23, "magnetic_order": "ferromagnetic"}, "notes_on_the_results": {"notes": ["Spin–orbit coupling is added to the collinear state by second variation. In r²SCAN the spin moments within atomic spheres are Hf −0.28, Co1 1.51, Co2 1.77, Co3 1.66 μB.", "The easiest direction is [−0.07 0 1]. Spins along [1 0 0.01] cost 0.219 meV per magnetic atom more, and along b, the hardest, 0.264. The barrier between the first two is K = 2.12 MJ/m³, to within about 0.07 from the k-points and how they are summed.", "In meV per magnetic atom, the energy along [1 0 0.01] less that along [−0.07 0 1] is made of +0.213 from spin–orbit coupling in second variation with smearing, −0.001 from removing the smearing and +0.007 from the dipolar fields between the atoms (without a sample's shape). Half the change in each element's spin–orbit energy is Hf +0.092, Co +0.120. That splits what two elements cause together equally between them, and would add up to the first part if second order were exact.", "Orbital moments are means over a site's atoms, projected on orthogonalised (Löwdin) atomic orbitals, in second variation, and positive where parallel to the atom's spin.", "The dipolar part is summed over the spin density of the run without spin–orbit coupling. It leaves out each atom's field on itself, taking an atom to be all the points that lie nearest to it.", "In its projected form, r²SCAN sees the spin density only along the direction that is being tested, so a tilt of the spins away from that direction has no exchange field. Symmetry lets the spins cant when they lie along some of these directions. The projected form leaves out the energy of that canting, which can exceed the whole anisotropy, and reverse its sign.", "The finest k-mesh has 1,536 points. The directions' energies are summed on it by tetrahedra, which have no smearing but converge more slowly with the k-mesh. The density, the spin and orbital moments and the elements' shares have a Gaussian smearing of 0.1 eV. The PAW data and the cutoff, of 561 eV, are the defaults of the DFT code.", "The remaining notes are on the crystal's structure and ground state.", "The crystal's relaxation began in space group C2/m with 18 atoms in the primitive cell, and ended within 0.03 Å of the higher symmetry of space group Fmmm."]}, "run_times": {"this_property": ["r²SCAN single point (18 atoms, 192 k-points, spin-polarised): 52 s on 16 vCPUs (Intel Xeon).", "NumPy and SciPy, dipolar sum over the spin density: 6 s on 16 vCPUs (Intel Xeon).", "r²SCAN single point with force-theorem magnetic anisotropy, continued from the converged state (18 atoms, 192 k-points, 1,536-point k-mesh for the non-self-consistent bands, spin-polarised): 12 min on 16 vCPUs (Intel Xeon).", "Together these used 3.4 vCPU-hours."]}}